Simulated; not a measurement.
{"formula": "Sc3RhGa2", "space_group": "P4/mmm", "property": "relaxed structure and formation energy", "method": {"name": "r²SCAN", "program": "dft", "known_error": "On alloys and other crystals with few anions or none in our tests, it missed measured formation enthalpies by 0.05 eV per atom and volumes by 1.5% on average. Its competing phases and elements may have used one too. Put on one zero, their energies agreed within 0.13 meV per atom in nine of ten, but about one magnetic run in fifty ended in another state."}, "notes": ["A learned potential took the relaxation's first steps, and DFT finished it. No distortion of lower symmetry was looked for, except any that an order of spins or orbitals brings, so the crystal may be unstable against one.", "The hull is built from a list of measured and predicted phases of these elements, in the same method. Most of those were relaxed by a learned potential and then loosely by DFT, which in a few left the potential's cell as it was.", "In our tests the cohesive energies of 22 transition metals missed by 0.4 eV per atom on average, and a compound carries its elements' errors in proportion.", "The states at the Fermi level are averaged over about 0.1 eV.", "A label such as Sc1 counts that element's sites, in the structure's order.", "The formation energy is relative to hcp Sc (ferromagnetic in r²SCAN, unlike the real metal; the moments lower it by about 40 meV per atom), fcc Rh and α-Ga.", "Our list of phases has no other structure of this formula, so none was compared."], "values": {"formation_energy_eV_per_atom": -0.787, "energy_above_hull_meV_per_atom": 27, "cohesive_energy_eV_per_atom": 4.65, "band_gap_eV": 0.0, "states_at_fermi_level_per_eV_per_atom": 0.45, "unenhanced_sommerfeld_coefficient_mJ_per_K2_per_mol_of_atoms": 1.06, "density_g_per_cm3": 5.82, "volume_Å3_per_atom": 17.95, "magnetic_order": "none", "dimensions_of_bonding": 3, "is_polar": false, "nearest_neighbours_Å": {"Sc–Rh": 2.8, "Sc–Ga": 2.88}, "neighbours": {"Sc1": "8 Ga at 2.89 Å and 6 Sc (4 at 3.31 and 2 at 3.38 Å)", "Sc2": "4 Rh at 2.80 Å, 4 Ga at 2.88 Å and 6 Sc (1 at 3.08, 4 at 3.31 and 1 at 3.38 Å)", "Rh": "8 Sc at 2.80 Å and 2 Ga at 3.22 Å", "Ga": "8 Sc (4 at 2.88 and 4 at 2.89 Å), 1 Rh at 3.22 Å and 5 Ga (4 at 3.31 and 1 at 3.40 Å)"}, "shortest_distances_of_other_pairs_Å": {"Rh–Rh": 3.31}, "lowest_mixture_of_other_formulas": [{"formula": "ScGa", "space_group": "Cmcm", "share_of_atoms": 0.667, "formation_energy_eV_per_atom": -0.683, "structure_is_from": "the Materials Project"}, {"formula": "ScRh", "space_group": "Pm-3m", "share_of_atoms": 0.333, "formation_energy_eV_per_atom": -1.075, "structure_is_from": "the Materials Project"}], "energy_above_that_mixture_meV_per_atom": 27}, "structure": {"cell": {"a": 3.31, "c": 9.831}, "sites": [["Sc", "1a", 0, 0, 0], ["Sc", "2g", 0, 0, 0.3436], ["Rh", "1d", 0.5, 0.5, 0.5], ["Ga", "2h", 0.5, 0.5, 0.1729]], "relaxed_in": "r²SCAN", "before_relaxation": {"source": "a calculated one from the Alexandria database", "space_group": "P4/mmm", "cell": {"a": 3.326, "c": 9.897}, "sites": [["Sc", "1a", 0, 0, 0], ["Sc", "2g", 0, 0, 0.3447], ["Rh", "1d", 0.5, 0.5, 0.5], ["Ga", "2h", 0.5, 0.5, 0.1729]]}}, "notes_on_the_results": {"notes": ["The relaxed crystal is itself among the listed phases, one from Alexandria.", "No lower state came from starting with parallel or opposed spins."]}, "run_times": {"relaxation_and_ground_state": ["The learned potential PET-MAD, first guess at the structure, which DFT may not use (6 atoms): 9 s on 4 vCPUs (Intel Xeon).", "r²SCAN single point, 10 runs: from 7 s (6 atoms, 288 k-points, spin-polarised, light settings) to 26 s (12 atoms, 144 k-points, spin-polarised, light settings) on 4 vCPUs (AMD EPYC), summing to 2.3 min.", "r²SCAN relaxation (6 atoms, 384 k-points, 6 steps): 18 s on 4 vCPUs (AMD EPYC).", "r²SCAN single point with band energies (6 atoms, 392 k-points, bands at 205 k-points): 15 s on 4 vCPUs (AMD EPYC).", "Together these used 12 vCPU-minutes."]}}